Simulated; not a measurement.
{"formula": "K2Hg(CN)4", "space_group": "Fd-3m", "property": "relaxed structure and ground state", "method": {"name": "MS2", "program": "VASP 6.6.1", "in_general": "The crystal is relaxed with density functional theory in VASP, a plane-wave PAW code, using MS2, a meta-GGA functional, with spin. DFT starts from a learned potential's guess (PET-MAD or PET-OMat) where that lies near the starting structure, and from the starting structure too where the guess goes far. A few collinear magnetic orders are tried wherever a moment survives, and the relaxation keeps the starting symmetry unless such an order lowers it. All this is at 0 K, for perfectly ordered crystals, without zero-point energy, spin–orbit coupling, a Hubbard U or long-range dispersion forces. VASP gives the energies, forces and stresses, and our own optimiser moves the atoms and the cell, with the stress corrected for the finite cutoff. In our tests, runs on one structure settled in states up to 0.17 eV per atom apart, and volumes were up to 8% too small."}, "values": {"volume_Å3_per_atom": 24.2, "density_g_per_cm3": 2.39, "formation_energy_eV_per_atom": 0.067, "band_gap_eV": 6.38, "least_direct_gap_eV": 6.45, "magnetic_order": "none"}, "structure": {"origin_choice": 2, "cell": {"a": 12.866}, "sites": [["K", "16c", 0, 0, 0], ["Hg", "8b", 0.375, 0.375, 0.375], ["C", "32e", 0.2766, 0.2766, 0.2766], ["N", "32e", 0.2245, 0.2245, 0.2245]], "relaxed_in": "MS2", "starting_structure": "a calculated one from the Materials Project", "before_relaxation": {"space_group": "Fd-3m", "origin_choice": 2, "cell": {"a": 13.026}, "sites": [["K", "16c", 0, 0, 0], ["Hg", "8b", 0.375, 0.375, 0.375], ["C", "32e", 0.2771, 0.2771, 0.2771], ["N", "32e", 0.2251, 0.2251, 0.2251]]}}, "notes_on_the_results": {"notes": ["Relaxed K₂Hg(CN)₄: space group Fd-3m, 22 atoms in the primitive cell, 24.20 Å³ per atom, 2.39 g/cm³", "Neighbours: K has 6 N at 2.92 Å [KN₆ octahedron, angles 76 to 104°]. Hg has 4 C at 2.19 Å [HgC₄ tetrahedron]. C has 1 N at 1.16 Å and 1 Hg at 2.19 Å (N–C–Hg 180°). N has 1 C at 1.16 Å and 3 K at 2.92 Å.", "Formation energy: 0.067 eV per atom, from bcc K (space group Im-3m), solid Hg (space group R-3m), graphite (space group P6_3/mmc) and N₂ molecules.", "Magnetism: no moments survive from a start with parallel spins.", "Band gap (MS2): 6.38 eV, indirect, from X to Γ. The least direct gap is 6.45 eV, at X."]}, "run_times": {"this_calculation": ["The learned potential PET-MAD, first guess at the structure, which DFT may not use (22 atoms): 12 s on 4 vCPUs (Intel Xeon).", "VASP, MS2 single point, 2 runs (22 atoms): 6.4 min (4×4×4 k-mesh) and 8.7 min (2×2×2 k-mesh, spin-polarised, light settings) on 4 vCPUs.", "The learned potential PET-OMat, finite-difference Hessian to precondition DFT's relaxation (22 atoms): 9 s on 4 vCPUs (Intel Xeon).", "VASP, MS2 relaxation (22 atoms, 2×2×2 k-mesh, 3 steps): 5.0 min on 16 vCPUs (AMD EPYC).", "VASP, MS2 single point with band energies (22 atoms, 16 k-points, bands at 57 k-points): 15 min on 16 vCPUs (Intel Xeon).", "Together these used 6.4 vCPU-hours."]}}